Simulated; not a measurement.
{"formula": "YNiIr2Si2", "space_group": "Imma", "property": "Mössbauer parameters", "of": {"nucleus": "193Ir"}, "method": {"name": "r²SCAN", "program": "dft", "known_error": "These runs use's own PAW data, which differ from the ground state's."}, "notes": ["Spin–orbit coupling is left out, which can move the gradients at and beside Ir. In our tests it moved some heavy elements' by next to nothing, and Bi's in Bi₂Se₃ by over half."], "structure": {"cell": {"a": 7.171, "b": 9.066, "c": 5.584}, "sites": [["Y", "4e", 0, 0.25, 0.7213], ["Ni", "4c", 0.25, 0.25, 0.25], ["Ir", "8f", 0.2805, 0, 0], ["Si", "8h", 0, 0.0881, 0.2001]], "relaxed_in": "r²SCAN", "starting_structure": "a calculated one, made by putting other elements into a structure from the Materials Project or the Crystallography Open Database and relaxing it with the learned potential PET-OMat"}, "values": {"sites": {"Ir": {"isomer_shift_mm_per_s": -0.18, "quadrupole_splitting_mm_per_s": 0.96, "Vzz_1e21_V_per_m2": 5.84, "asymmetry": 0.64, "Vzz_axis": "towards a neighbouring Ni"}}}, "ground_state": {"method": "r²SCAN", "program": "dft", "energy_above_hull_meV_per_atom": 24, "magnetic_order": "none"}, "notes_on_the_results": {"notes": ["The parameters are for atoms at rest. Velocities are for the γ ray of 73 keV. The splitting has the sign of eQVzz, for the ground level's tabulated quadrupole moment Q of +751 mb (Stone, IAEA, INDC(NDS)-0833, 2021).", "By Löwdin's projections in the DFT code, Ir's d orbitals hold 8.11 electrons, and dxy + dx²−y² − (dxz + dyz)/2 − dz² is +0.02, with z along the axis of Vzz. These counts move charge from anions to cations, so they compare only between sites with like neighbours, and to about 0.03 electron. A positive imbalance makes Vzz more positive, but uneven p orbitals, which aren't counted, often outweigh it.", "The isomer shift is against Ir metal, from the density at the nucleus by a straight line that is fitted to the measured shifts of 7 sites. So few sites make the known error itself unsure, and five of them are complex ions, which we calculated in salts of our own choice."]}, "run_times": {"this_property": ["r²SCAN single point with electric field gradients (12 atoms, 1,152 k-points): 3.2 min on 4 vCPUs (Intel Xeon).", "r²SCAN single point with electric field gradients on a coarser k-mesh as a check (12 atoms, 576 k-points): 74 s on 4 vCPUs (Intel Xeon).", "r²SCAN single point (12 atoms, 576 k-points): 17 s on 16 vCPUs (AMD EPYC).", "Together these used 22 vCPU-minutes."]}}